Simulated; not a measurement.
{"formula": "Ni3OF5", "space_group": "P2/m", "property": "band gap", "method": {"name": "HSE06, without phonons or spin–orbit coupling", "program": "dft", "known_error": "In our tests on 44 magnetic insulators of 3d metals, HSE06 missed the measured gap, mostly an edge of absorption, by 0.7 eV on average, and was usually too wide."}, "notes": ["The least direct gap is taken within one spin.", "Coordinates of k are in the reciprocal axes of the conventional cell.", "The remaining notes are on the crystal's structure and ground state.", "r²SCAN+U can choose the wrong magnetic order, or give one to a crystal that really has none."], "structure": {"cell": {"a": 4.651, "b": 3.053, "c": 13.975, "beta": 91.11}, "sites": [["Ni", "1a", 0, 0, 0], ["Ni", "1h", 0.5, 0.5, 0.5], ["Ni", "2m", 0.0089, 0, 0.6692], ["Ni", "2n", 0.4853, 0.5, 0.8287], ["O", "2m", 0.2993, 0, 0.7671], ["F", "2m", 0.3005, 0, 0.1036], ["F", "2m", 0.3031, 0, 0.4321], ["F", "2n", 0.1941, 0.5, 0.5987], ["F", "2n", 0.2003, 0.5, 0.9353], ["F", "2n", 0.2013, 0.5, 0.2694]], "relaxed_in": "r²SCAN+U (U = 2.4 eV on Ni)", "starting_structure": "a calculated one from the Alexandria database"}, "values": {"band_gap_eV": 2.4, "gap_type": "between opposite spins", "valence_top_at": "Γ", "conduction_bottom_at": "zone-boundary point k = (0.5, 0, −0.5)", "least_direct_gap_eV": 2.82, "least_direct_gap_at": "zone-boundary point k = (0.5, 0, −0.5)", "sizes_of_the_largest_moments_within_atomic_spheres_μB": {"Ni": 1.82, "O": 0.82, "F": 0.11}}, "ground_state": {"method": "r²SCAN+U", "program": "dft", "energy_above_hull_meV_per_atom": 69, "band_gap_eV": 0.95, "magnetic_order": "ferrimagnetic"}, "notes_on_the_results": {"notes": ["The valence top is in the majority spin, and the conduction bottom in the other."]}, "run_times": {"this_property": ["HSE06 single point with band energies (18 atoms, 50 k-points, bands at 6 k-points, spin-polarised): 60 s on 16 vCPUs (Intel Xeon)."]}}